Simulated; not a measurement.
{"formula": "VNi12Ga3", "space_group": "P4/mmm", "property": "Bader charges", "method": {"name": "r²SCAN, with Bader's analysis of the density", "program": "our DFT code", "known_error": "In our tests on over 100 crystals, our DFT code's and VASP's mean charges of an element differed by 0.01 e in the median, and by about 0.3 e at most, in perchlorates, where our DFT code's match a calculation with all the electrons."}, "notes": ["Sites are numbered by element in the order of the structure's list, and are given only where an element's atoms differ by 0.05 e or more.", "A Bader charge is not an oxidation state: in a salt it's usually smaller, and in an alloy it also counts how the atoms share the space.", "Our own script averages the atoms' charges, and gives any maximum of the density on a bond between two like atoms of a non-metal or metalloid to those atoms.", "Electrons between the atoms, as in an electride, count as an atom's unless the density has a maximum there."], "caution": "The crystal's structure or ground state is in some doubt; see the notes after the results.", "structure": {"cell": {"a": 3.534, "c": 14.089}, "sites": [["V", "1a", 0, 0, 0], ["Ni", "1c", 0.5, 0.5, 0], ["Ni", "1d", 0.5, 0.5, 0.5], ["Ni", "2h", 0.5, 0.5, 0.2482], ["Ni", "4i", 0, 0.5, 0.1214], ["Ni", "4i", 0, 0.5, 0.3746], ["Ga", "1b", 0, 0, 0.5], ["Ga", "2g", 0, 0, 0.2504]], "relaxed_in": "r²SCAN", "starting_structure": "a calculated one, made by putting other elements into a structure from the Materials Project or the Crystallography Open Database and relaxing it with the learned potential PET-OMat"}, "values": {"mean_charges_e": {"V": 1.17, "Ni": -0.21, "Ga": 0.45}, "charges_of_unlike_sites_e": {"Ni1": -0.35, "Ni2": -0.15, "Ni3": -0.17, "Ni4": -0.27, "Ni5": -0.15}, "mean_basin_volumes_Å3": {"V": 9.0, "Ni": 11.2, "Ga": 11.0}}, "ground_state": {"method": "r²SCAN", "program": "our DFT code", "energy_above_hull_meV_per_atom": 0, "magnetic_order": "ferromagnetic", "kind_of_order_is_decided_in_this_method": false}, "notes_on_the_results": {"notes": ["The remaining notes are on the crystal's structure and ground state.", "The magnetic order is undecided, since the lowest states are too close to rank with confidence. DFT often gives a metal weak moments that the real one lacks, so this one's may not be real."]}, "run_times": {"this_property": ["Our DFT code, r²SCAN single point with Bader charges (16 atoms, 1,352 k-points, spin-polarised): 94 s on 16 vCPUs (AMD EPYC)."]}}